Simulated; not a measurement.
{"formula": "CeAcSbO2", "space_group": "I4mm", "property": "relaxed structure and formation energy", "method": {"name": "r²SCAN", "program": "dft", "known_error": "On oxides and halides in our tests, it missed measured formation enthalpies by 0.07 eV per atom and volumes by 1% on average."}, "notes": ["A learned potential took the relaxation's first steps, and DFT finished it. No distortion of lower symmetry was looked for, except any that an order of spins or orbitals brings, so the crystal may be unstable against one.", "The values with spin–orbit coupling rest on a further run, with no atom moved and the spins started along c. All the others leave it out.", "The hull is built from a list of measured and predicted phases of these elements, in the same method. Most of those were relaxed by a learned potential and then loosely by DFT, which in a few left the potential's cell as it was.", "The states at the Fermi level are averaged over about 0.1 eV.", "The formation energy is relative to fcc Ce, fcc Ac, rhombohedral Sb and O₂ molecules.", "Our list of phases has no other structure of this formula, so none was compared.", "r²SCAN leaves the 4f electron of trivalent Ce at the Fermi level, which can make an insulator a metal. A partly filled 4f shell has several states in r²SCAN, and a calculation can end in one that is up to 0.1 eV per atom above the lowest.", "Actinium has no stable isotope, so this crystal is radioactive.", "Without a U, r²SCAN can turn an insulating oxide or halide with moments into a metal.", "r²SCAN can give a metal moments that are too large, or that the real one lacks, and can choose the wrong order.", "The moment on Ce is the spin alone, without the orbital moment, which opposes the spin and is usually larger."], "caution": "Some of these results are doubtful; see the notes after them.", "structure": {"cell": {"a": 4.083, "c": 13.68}, "sites": [["Ce", "2a", 0, 0, 0], ["Ac", "2a", 0, 0, 0.3162], ["Sb", "2a", 0, 0, 0.6525], ["O", "4b", 0, 0.5, 0.4179]], "relaxed_in": "r²SCAN", "before_relaxation": {"source": "a calculated one from the Alexandria database", "space_group": "I4mm", "cell": {"a": 4.08, "c": 13.533}, "sites": [["Ce", "2a", 0, 0, 0], ["Ac", "2a", 0, 0, 0.3128], ["Sb", "2a", 0, 0, 0.65], ["O", "4b", 0, 0.5, 0.4173]]}}, "values": {"formation_energy_eV_per_atom": -2.916, "energy_above_hull_meV_per_atom": 9, "cohesive_energy_eV_per_atom": 6.06, "band_gap_eV": 0.0, "states_at_fermi_level_per_eV_per_atom": 0.5, "unenhanced_sommerfeld_coefficient_mJ_per_K2_per_mol_of_atoms": 1.17, "density_g_per_cm3": 7.58, "volume_Å3_per_atom": 22.81, "magnetic_order": "antiferromagnetic", "kind_of_order_is_decided_in_this_method": true, "net_moment_μB_per_formula_unit": 0.0, "formation_energy_with_spin_orbit_eV_per_atom": -2.921, "band_gap_with_spin_orbit_eV": 0.0, "states_at_fermi_level_with_spin_orbit_per_eV_per_atom": 0.47, "dimensions_of_bonding": 3, "is_polar": true, "nearest_neighbours_Å": {"Ce–O": 2.33, "Ac–O": 2.47, "Ce–Sb": 3.56}, "neighbours": {"Ce": "4 O at 2.33 Å, 4 Sb at 3.56 Å and 4 Ac at 3.83 Å", "Ac": "4 O at 2.47 Å, 4 Sb at 3.65 Å, 4 Ce at 3.83 Å and 4 Ac at 4.08 Å", "Sb": "4 Ce at 3.56 Å and 4 Ac at 3.65 Å", "O": "2 Ce at 2.33 Å and 2 Ac at 2.47 Å"}, "lowest_mixture_of_other_formulas": [{"formula": "Ac2SbO2", "space_group": "Cmce", "share_of_atoms": 0.5, "formation_energy_eV_per_atom": -2.923, "structure_is_from": "our own calculations"}, {"formula": "Ce2SbO2", "space_group": "I4/mmm", "share_of_atoms": 0.5, "formation_energy_eV_per_atom": -2.926, "structure_is_from": "the Materials Project"}], "energy_above_that_mixture_meV_per_atom": 9}, "notes_on_the_results": {"notes": ["Through its 4 O, Ce shares edges with 4 Ac, and corners with 4 Ce (Ce–O–Ce 122°). Through its 4 O, Ac shares edges with 4 Ce, and corners with 4 Ac (Ac–O–Ac 111°). That count leaves out Sb.", "In its magnetic order, a distortion strains the crystal by up to 0.4%, which is averaged out in the structure that is given."]}, "run_times": {"relaxation_and_ground_state": ["The learned potential PET-MAD, first guess at the structure, which DFT may not use (5 atoms): 14 s on 4 vCPUs (Intel Xeon).", "r²SCAN single point, 12 runs: from 15 s (5 atoms, 288 k-points, light settings) to 2.5 min (10 atoms, 144 k-points, spin-polarised, light settings) on 4 vCPUs (AMD EPYC), summing to 14 min.", "r²SCAN single point, 3 runs (10 atoms, spin-polarised): from 34 s (144 k-points, light settings) to 2.7 min (400 k-points) on 16 vCPUs (AMD EPYC), summing to 4.2 min.", "r²SCAN relaxation, 3 runs (spin-polarised): from 85 s (5 atoms, 400 k-points, 6 steps) to 5.4 min (10 atoms, 400 k-points, 7 steps) on 16 vCPUs (AMD EPYC), summing to 8.3 min.", "r²SCAN single point with band energies (10 atoms, 400 k-points, bands at 282 k-points, spin-polarised): 2.6 min on 16 vCPUs (AMD EPYC).", "r²SCAN single point with density of states (10 atoms, 96 k-points, 768-point k-mesh for the density of states, spin-polarised): 62 s on 16 vCPUs (AMD EPYC).", "r²SCAN+SOC single point with density of states (10 atoms, 96 k-points, 768-point k-mesh for the density of states): 4.7 min on 16 vCPUs (AMD EPYC).", "Together these used 6.5 vCPU-hours."]}}